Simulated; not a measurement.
{"formula": "Sr2NdSbO6", "space_group": "P2_1/c", "property": "refractive index and optical absorption", "method": {"name": "r²SCAN by independent particles, moved to HSE06's gap, without excitons, local fields, phonons or spin–orbit coupling", "program": "our DFT code"}, "notes": ["If p, d or f levels of Sb form a band edge, spin–orbit coupling mixes them, which can brighten a weak or forbidden transition, though not one that parity forbids. The 4f electrons of Nd are held in the core, so every transition from or to them is missing, and the real crystal can absorb light below these onsets.", "The remaining notes are on the crystal's structure and ground state.", "Nd is calculated as trivalent, with its 4f electrons held in the core, so their moment and levels are left out. Its PAW file is pslibrary's, regenerated with an added f projector that was set by agreement with VASP.", "The gap in r²SCAN is usually too narrow, but the 4f levels that are left out, above all Pr's and Tb's, can really lie inside a wide gap, and make the real one narrower still.", "The ground state's values with spin–orbit coupling are our DFT code's without it, plus the changes that VASP finds in r²SCAN, since our DFT code can't add it with our PAW files that hold 4f electrons in the core."], "caution": "The crystal's structure or ground state is in some doubt; see the notes after the results.", "structure": {"cell": {"a": 5.883, "b": 6, "c": 10.21, "beta": 124.8}, "sites": [["Sr", "4e", 0.2612, 0.0418, 0.75], ["Nd", "2a", 0, 0, 0], ["Sb", "2d", 0.5, 0, 0.5], ["O", "4e", 0.1817, 0.0314, 0.2716], ["O", "4e", 0.2735, 0.6894, 0.045], ["O", "4e", 0.3669, 0.2281, 0.0513]], "relaxed_in": "r²SCAN", "starting_structure": "a calculated one from the Open Quantum Materials Database"}, "values": {"refractive_index_at_long_wavelengths": 1.88, "electronic_permittivity": 3.54, "refractive_index_at_589_nm": 1.91, "refractive_index_at_589_nm_by_polarisation": {"nearly perpendicular to the ab plane": 1.9, "along b": 1.91, "at 9° from a": 1.92}, "birefringence_at_long_wavelengths": 0.013, "birefringence_at_589_nm": 0.014, "abbe_number": 45, "onset_of_direct_absorption_at_1_per_μm_eV": 6.02, "onset_above_band_gap_eV": 0.47, "onset_of_direct_absorption_at_10_per_μm_eV": 6.34, "direct_absorption_at_589_nm_per_μm": 0, "efficiency_of_an_ideal_solar_cell_0.5_μm_thick_by_direct_absorption_percent": 0.0}, "ground_state": {"method": "r²SCAN", "program": "our DFT code", "energy_above_hull_meV_per_atom": 0, "magnetic_order_without_4f_moments": "none"}, "notes_on_the_results": {"notes": ["Every transition is moved up by 1.06 eV, which makes the least direct gap 5.71 eV, as in HSE06. The band gap in HSE06 is 5.55 eV, and without phonons nothing is absorbed between the two.", "The transition across r²SCAN's least direct gap, at Γ, is forbidden or nearly so: its Kane energy 2|p|²/m is under 0.01 eV. The first transition at that point whose mean Kane energy is 1 eV or more lies 0.36 eV higher.", "Direct absorption that is under 1 per μm, but can still matter in a thick piece, begins at the least direct gap of 5.71 eV.", "The polarisations' onsets lie close together: their spread, from where one reaches 1 per μm to where all do, is 0.03 eV.", "Up to 13 eV, the mean ε₂, smoothed, has peaks of 4.2 at 8.0 eV and 5.5 at 9.7 eV.", "The onsets share the error of HSE06's gap. In our tests on crystals other than halides to which it gave 4 to 6 eV, HSE06 missed 14 measured band gaps by 0.4 eV on average, nearly always too narrow, and 28 edges of absorption by as much, either way.", "The remaining notes are on the crystal's structure and ground state.", "Learned potentials relaxed some other structures of this formula and put them higher, and DFT didn't calculate them, so one may still be lower."], "on_the_method": {"known_error": "We have no test with 4f electrons held in the core, and in our tests on 54 other crystals with direct gaps over 1.2 eV, it missed the refractive index measured below the gap by 3% on average."}}, "run_times": {"this_property": ["Our DFT code, HSE06 single point with band energies (20 atoms, 24 k-points, bands at 5 k-points): 1.9 min on 16 vCPUs (AMD EPYC).", "Our DFT code, r²SCAN single point with independent-particle optics, 2 runs (20 atoms, 60 k-points): 32 s (1 k-point for the optics, 69 empty bands) and 7.5 min (93 empty bands) on 4 vCPUs (AMD EPYC).", "Together these used 63 vCPU-minutes."]}}